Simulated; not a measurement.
{"formula": "Y2MoO4(SeO3)2", "space_group": "P-1", "property": "spin–orbit splittings at the band edges", "method": {"name": "r²SCAN with spin–orbit coupling", "program": "dft", "known_error": "In our tests on 11 semiconductors with no atom heavier than tellurium, r²SCAN's split-off energies were typically 5% under the measured ones (in Carrier and Wei, arXiv:cond-mat/0403409), while its gaps are usually too narrow, and its spin splittings have had only one test against measurement (Sakano et al., arXiv:1205.3005)."}, "notes": ["The bands, and so the gap, were made self-consistent with spin–orbit coupling, with no atom moved.", "The crystal has an inversion, which with time reversal keeps every level twofold, so no band's spins are split.", "Coordinates of k are in the reciprocal axes of the conventional cell.", "The remaining notes are on the crystal's structure and ground state.", "In a wide-gap oxide of Ti, V, Nb, Ta, Mo or W, the gap in r²SCAN is typically 0 to 15% below the measured edge of absorption, by our tests."], "values": {"r²SCAN_gap_without_the_coupling_eV": 3.47, "r²SCAN_gap_with_the_coupling_eV": 3.47, "valence_top_at": "near k = (0.08, 0, 0)", "conduction_bottom_at": "near k = (0.09, −0.21, 0.42)", "valence_spin_splitting_meV": 0, "valence_spin_splitting_coefficient_α_eV_Å": 0, "conduction_spin_splitting_meV": 0, "conduction_spin_splitting_coefficient_α_eV_Å": 0}, "structure": {"cell": {"a": 5.29, "b": 6.729, "c": 12.158, "alpha": 86.07, "beta": 83.93, "gamma": 69.92}, "sites": [["Y", "2i", 0.0881, 0.3871, 0.3525], ["Y", "2i", 0.167, 0.1962, 0.0474], ["Mo", "2i", 0.3647, 0.7759, 0.4369], ["Se", "2i", 0.2578, 0.9229, 0.7743], ["Se", "2i", 0.4, 0.6044, 0.1319], ["O", "2i", 0.1145, 0.727, 0.7803], ["O", "2i", 0.1298, 0.9965, 0.9053], ["O", "2i", 0.1442, 0.622, 0.4717], ["O", "2i", 0.1699, 0.0298, 0.391], ["O", "2i", 0.177, 0.5601, 0.0463], ["O", "2i", 0.1881, 0.6681, 0.2482], ["O", "2i", 0.3442, 0.3442, 0.6519], ["O", "2i", 0.4124, 0.2198, 0.2014], ["O", "2i", 0.4441, 0.8381, 0.0793], ["O", "2i", 0.4834, 0.7855, 0.5657]], "relaxed_in": "r²SCAN", "starting_structure": "a guess, made by putting other elements into another crystal's structure, and relaxing or resizing it with learned potentials"}, "ground_state": {"method": "r²SCAN", "program": "dft", "energy_above_hull_meV_per_atom": 0, "magnetic_order": "none"}, "notes_on_the_results": {"notes": ["Without the coupling, neither edge is a threefold level that lies clear of the other bands, so no split-off energy is given."]}, "run_times": {"this_property": ["r²SCAN+SOC single point with band energies (30 atoms, 24 k-points, with a search for the band edges over many further k-points): 30 s on 16 vCPUs (AMD EPYC)."]}}